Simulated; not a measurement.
{"formula": "Ni2IrPdAl4", "space_group": "R-3m", "property": "electric field gradients and quadrupole couplings", "method": {"name": "r²SCAN", "program": "our DFT code", "known_error": "These runs use's own PAW data, which differ from the ground state's."}, "notes": ["The gradients are for atoms at rest. Vzz is the tensor's principal value of largest size. A coupling is the size of eQVzz/h, for the isotope's tabulated quadrupole moment Q (Stone, IAEA, INDC(NDS)-0833, 2021). A site's number counts its element's sites in the structure's order.", "Spin–orbit coupling is left out, which can move the gradients at and beside Ir. In our tests it moved some heavy elements' by next to nothing, and Bi's in Bi₂Se₃ by over half.", "At Ni, Pd, Al1 and Al2, a coarser mesh of k-points may change the gradient by up to a quarter, or by 0.04 × 10²¹ V/m² where it is small."], "caution": "Some of these results are doubtful; see the notes after them.", "values": {"sites": {"Ni": {"Vzz_1e21_V_per_m2": -0.01}, "Ir": {"Vzz_1e21_V_per_m2": -1.69, "asymmetry": 0.0, "Vzz_axis": "along c (towards a neighbouring Al)", "isotope": "191Ir", "quadrupole_coupling_size_MHz": 33.4, "highest_NQR_line_MHz": 16.7}, "Pd": {"Vzz_1e21_V_per_m2": 0.97, "asymmetry": 0.0, "isotope": "105Pd", "quadrupole_coupling_size_MHz": 15.5, "highest_NQR_line_MHz": 4.66}, "Al1": {"Vzz_1e21_V_per_m2": -0.94, "asymmetry": 0.0, "isotope": "27Al", "quadrupole_coupling_size_MHz": 3.35, "highest_NQR_line_MHz": 1.0}, "Al2": {"Vzz_1e21_V_per_m2": 0.93, "asymmetry": 0.0, "isotope": "27Al", "quadrupole_coupling_size_MHz": 3.31, "highest_NQR_line_MHz": 0.994}}}, "structure": {"cell": {"a": 4.176, "c": 20.508}, "sites": [["Ni", "6c", 0, 0, 0.2528], ["Ir", "3a", 0, 0, 0], ["Pd", "3b", 0, 0, 0.5], ["Al", "6c", 0, 0, 0.1245], ["Al", "6c", 0, 0, 0.3745]], "relaxed_in": "r²SCAN", "starting_structure": "a calculated one from the Alexandria database"}, "ground_state": {"method": "r²SCAN", "program": "our DFT code", "energy_above_hull_meV_per_atom": 37, "magnetic_order": "none"}, "notes_on_the_results": {"notes": ["By Löwdin's projections in our DFT code, Ir's d orbitals hold 8.26 electrons, and dxy + dx²−y² − (dxz + dyz)/2 − dz² is +0.02, with z along the axis of Vzz. These counts move charge from anions to cations, so they compare only between sites with like neighbours, and to about 0.03 electron. A positive imbalance makes Vzz more positive, but uneven p orbitals, which aren't counted, often outweigh it.", "The gradient at Pd is what is left of large parts that cancel. In our repeats of gradients over 0.3 × 10²¹ V/m² that passed our other checks, our DFT code's and VASP's sizes differed by over a quarter at 3 of 36 sites of Pd.", "The gradient at Ir is less sure than the known error says.", "The gradient at Ni is less sure than the known error says. In our repeats of gradients over 0.3 × 10²¹ V/m² that passed our other checks, our DFT code's and VASP's sizes differed by over a quarter at 17 of 48 sites of Ni, against 4% of the sites of most other elements.", "At Ni the asymmetry comes out as 0.00, and 61Ni's coupling and highest NQR line as 0.053 and 0.026 MHz. Only Vzz is given as a value, and it shows only that the gradient is near zero, since in a metal so small a one may be mostly the k-mesh's noise."]}, "run_times": {"this_property": ["Our DFT code, r²SCAN single point with electric field gradients (8 atoms, 4,000 k-points): 93 s on 4 vCPUs (Intel Xeon).", "Our DFT code, r²SCAN single point with electric field gradients on a coarser k-mesh as a check (8 atoms, 2,048 k-points): 70 s on 4 vCPUs (Intel Xeon).", "Our DFT code, r²SCAN single point (8 atoms, 864 k-points): 15 s on 4 vCPUs (AMD EPYC).", "Together these used 12 vCPU-minutes."]}}